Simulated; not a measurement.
{"formula": "C5H7Cl3O", "space_group": "P2_1/c", "property": "spin–orbit splittings at the band edges", "method": {"name": "r²SCAN with spin–orbit coupling", "program": "dft", "known_error": "In our tests on 11 semiconductors with no atom heavier than tellurium, r²SCAN's split-off energies were typically 5% under the measured ones (in Carrier and Wei, arXiv:cond-mat/0403409), while its gaps are usually too narrow, and its spin splittings have had only one test against measurement (Sakano et al., arXiv:1205.3005)."}, "notes": ["The bands, and so the gap, were made self-consistent with spin–orbit coupling, with no atom moved.", "The crystal has an inversion, which with time reversal keeps every level twofold, so no band's spins are split.", "The remaining notes are on the crystal's structure and ground state.", "In a crystal of molecules, the gap in r²SCAN+rVV10 was typically 35 to 45% narrower than by G₀W₀ in our tests."], "values": {"r²SCAN_gap_without_the_coupling_eV": 3.93, "r²SCAN_gap_with_the_coupling_eV": 3.93, "valence_top_at": "Γ", "conduction_bottom_at": "Γ", "valence_spin_splitting_meV": 0, "valence_spin_splitting_coefficient_α_eV_Å": 0, "conduction_spin_splitting_meV": 0, "conduction_spin_splitting_coefficient_α_eV_Å": 0}, "structure": {"cell": {"a": 6.49, "b": 7.942, "c": 15.079, "beta": 103.04}, "sites": [["C", "4e", 0.0032, 0.0069, 0.1533], ["C", "4e", 0.1165, 0.1628, 0.8495], ["C", "4e", 0.1551, 0.5552, 0.4331], ["C", "4e", 0.297, 0.0944, 0.9268], ["C", "4e", 0.3964, 0.5515, 0.1209], ["H", "4e", -0.0136, 0.0871, 0.2102], ["H", "4e", 0.0326, 0.2667, 0.8724], ["H", "4e", 0.1637, 0.1968, 0.787], ["H", "4e", 0.1691, 0.0053, 0.1495], ["H", "4e", 0.3463, 0.1692, 0.9887], ["H", "4e", 0.365, 0.6488, 0.069], ["H", "4e", 0.4381, 0.0562, 0.9034], ["O", "4e", 0.1587, 0.6646, 0.4892], ["Cl", "4e", 0.1835, 0.0925, 0.5977], ["Cl", "4e", 0.3636, 0.5507, 0.8846], ["Cl", "4e", 0.4178, 0.652, 0.2278]], "relaxed_in": "r²SCAN+rVV10", "starting_structure": "a measured one from the Crystallography Open Database"}, "ground_state": {"method": "r²SCAN+rVV10", "program": "dft", "energy_above_hull_meV_per_atom": 261, "magnetic_order": "none"}, "notes_on_the_results": {"notes": ["Without the coupling, neither edge is a threefold level that lies clear of the other bands, so no split-off energy is given.", "The remaining notes are on the crystal's structure and ground state.", "Its volume ends 9% smaller than in the measured structure from which it began. The calculation leaves out thermal and zero-point expansion."]}, "run_times": {"this_property": ["r²SCAN single point, 2 runs (64 atoms): 7 s (18 k-points) and 12 s (60 k-points) on 16 vCPUs (AMD EPYC).", "r²SCAN single point with band energies, 2 runs (64 atoms, 18 k-points): 8 s (bands at 5 k-points) and 33 s (bands at 59 k-points) on 16 vCPUs (AMD EPYC).", "r²SCAN+SOC single point with band energies (64 atoms, 18 k-points, with a search for the band edges over many further k-points): 28 s on 16 vCPUs (AMD EPYC).", "Together these used 23 vCPU-minutes."]}}